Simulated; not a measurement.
{"formula": "Ni3O2(BO3)", "space_group": "Pbam", "property": "plasma frequency and Fermi velocity", "method": {"name": "r²SCAN+U (U = 2.4 eV on Ni)", "program": "The DFT code and BoltzTraP2 26.3.1", "known_error": "In our tests on 28 metals, its plasma frequencies missed the measured ones by 13% in the median and were mostly too high, most of all in the magnets Fe and FeSn, at 1.7 and 2.6 times the measured."}, "notes": ["BoltzTraP2 interpolated the bands from 320 irreducible k-points. The sums over the Fermi surface are at 300 K, without spin–orbit coupling. The plasma frequency is Drude's, unscreened. All electrons are taken to have one mean free path λ, which isn't calculated. Correlations that make electrons heavier are left out.", "These figures depend on the U, and this method can leave a real Mott insulator metallic.", "These are the figures of the magnetic order that is given, and can change much with that order.", "The remaining notes are on the crystal's structure and ground state.", "r²SCAN+U can choose the wrong magnetic order, or give one to a crystal that really has none."], "caution": "The crystal's structure or ground state is in some doubt; see the notes after the results.", "structure": {"cell": {"a": 9.059, "b": 12.252, "c": 2.95}, "sites": [["Ni", "2a", 0, 0, 0], ["Ni", "2d", 0, 0.5, 0.5], ["Ni", "4g", 0.2412, 0.3859, 0], ["Ni", "4h", 0.0003, 0.2198, 0.5], ["B", "4g", 0.2242, 0.6385, 0], ["O", "4g", 0.1232, 0.1401, 0], ["O", "4g", 0.1482, 0.7358, 0], ["O", "4g", 0.149, 0.5415, 0], ["O", "4h", 0.1101, 0.3566, 0.5], ["O", "4h", 0.117, 0.9201, 0.5]], "relaxed_in": "r²SCAN+U (U = 2.4 eV on Ni)", "starting_structure": "a calculated one from the Materials Project"}, "values": {"plasma_frequency_eV": 0.79, "rms_fermi_velocity_1e5_m_per_s": 1.26, "resistivity_times_mean_free_path_1e-16_ohm_m2": 107, "lowest_plasma_frequency_eV": 0.51, "highest_plasma_frequency_eV": 0.92, "resistivity_times_mean_free_path_along_best_axis_1e-16_ohm_m2": 83.1, "resistivity_times_mean_free_path_along_worst_axis_1e-16_ohm_m2": 201, "spin_polarisation_of_current_percent": 100}, "ground_state": {"method": "r²SCAN+U", "program": "dft", "energy_above_hull_meV_per_atom": 0, "magnetic_order": "ferrimagnetic"}, "notes_on_the_results": {"notes": ["The plasma frequency is 0.92 eV along b, 0.87 along a and 0.51 along c, with a root mean square of 0.79.", "The resistivity times λ is 83.1 × 10⁻¹⁶ Ω m² along b, 89.9 along a and 201 along c, with a harmonic mean of 107.", "The mean plasma frequency is 0.79 eV for the majority spin and 0.00 eV for the minority spin, which add in squares. In these sums the two spins have 0.14 and 0.00 states per eV and atom. With one relaxation time, the current's spin polarisation is 100%, in favour of the majority spin.", "The remaining notes are on the crystal's structure and ground state.", "The ground state's Fermi level lies about 1.1 eV below a gap of about 1.3 eV, with 4 holes between them for every 36 atoms.", "The crystal comes out as a metal with its U, which suits insulators: a U favours moments, and an order of charges or orbitals that would open a gap can be missed."]}, "run_times": {"this_property": ["r²SCAN+U single point with band energies, 8 runs (36 atoms, 264 k-points, spin-polarised): from 48 s (bands at 129 k-points) to 3.9 min (bands at 160 k-points) on 16 vCPUs, summing to 22 min.", "BoltzTraP2, band interpolation and Boltzmann transport, 3 runs (36 atoms): from 3 s (11 bands, 56 irreducible k-points) to 5 s (12 bands, 320 irreducible k-points) on 4 vCPUs (AMD EPYC), summing to 12 s.", "Together these used 5.8 vCPU-hours."]}}